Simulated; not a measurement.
{"material": "Pnma Co₂Si(001) on P2₁/m V₂O₅(001)", "family": "metals on semiconductors and insulators", "design": {"substrate": "V2O5", "film": "Co2Si", "fit": 1}, "method": "One abrupt interface between two stoichiometric slabs in vacuum, at 0 K, with the film strained to the substrate. Indices are on the axes of each space group's standard setting. Each crystal was relaxed beforehand in r²SCAN+rVV10 in VASP. The learned potential PET-MAD ranked its faces and endings, and with D3 chose the arrangement, and but for magnetic metals and some other magnets set the film's thinning and inner displacements and each slab's far face, which DFT holds as they are. r²SCAN+rVV10 in our DFT code (PAW, 480 eV, dipole correction) relaxed up to 6 Å on each side of the interface, and the same atoms of each slab alone, for up to three pairs of endings. The values are those of the pair with the highest work of separation less the cost of its two cuts, which is the potential's less what the bare slabs gain in DFT. Band edges are those of the unstrained bulk crystals in HSE06, plus any spin–orbit shift from r²SCAN in VASP, lined up by the atoms' potentials in each slab's middle, and followed to the interface along any field there.", "check_against_measurements": {"summary": "The barriers were compared with published measurements on 249 pairs, whatever face was measured and with a pair's two barriers related by its measured gap, and were 0.45 eV off for electrons and 0.53 for holes (root mean square), with the largest misses on wide gaps. Their differences between two substrates under one metal beat predicting none, though for electrons only narrowly without the gaps of over 5 eV, but those between two metals on one substrate didn't: they were 0.44 eV off against 0.38, though 70% of those measured at 0.2 eV or more had the right sign. The works were compared with those of 62 pairs, mostly from liquid drops on ceramics or glass and then raised by 28% (the median by which the solid metals' calculated surface energies exceed their liquids' measured surface tensions), and were 0.76 J/m² too high on average, most of all on nitrides, SiC and diamond, and their differences were worse than predicting none (1.04 against 0.54 J/m²). The dipole is unchecked. Where two metals' barriers were calculated to differ by 0.65 eV or more, the measured difference was typically a third of that, so a ranking of metals is the calculation's, and may not hold in real contacts. The 25 electron barriers that were calculated at 0.6 eV or less, with 1.5 eV or more for holes, were 0.5 eV too low on average. About a fifth of the library was added after this comparison: most of its magnets, ordered alloys and semimetals, every crystal of over 24 atoms, and those with Pr, Nd or a noble gas. Eleven electron barriers with those metals, seven of them Cr's, were then 0.77 eV off, or 0.43 without Cr on BN, which was 2.2 eV too low. Three more were stopped unfinished.", "properties": {"electron barrier": {"bar": "missed, with an error in a change of substrate of 0.63 eV, against a bar of 0.40 and 1.31 for predicting no change", "least_change_taken_as_resolved": "0.65 eV"}, "hole barrier": {"bar": "missed, with an error in a change of substrate of 0.80 eV, against a bar of 0.40 and 1.71 for predicting no change", "least_change_taken_as_resolved": "0.8 eV"}}, "failed": {"a barrier's change between two metals on one substrate": "an error of 0.44 eV, against a bar of 0.40 and 0.38 for predicting no change", "work of separation": "an error in a change of 1.04 J/m², against a bar of 0.45 and 0.54 for predicting no change"}}, "known_limit": "Against measurements of liquid metals on crystals with a gap, this method's works of separation did worse than predicting no change. They are those of ideal, clean faces, and can be many times the measured ones, above all on diamond, SiC and nitrides.", "warnings": ["Co₂Si is taken to have no magnetic order, and so has no spin here, whether or not r²SCAN would give it a moment.", "Nothing tests how far the two crystals would react in time, or whether this interface could be grown. Other faces, endings or oxygen contents can give very different values."], "caution": "Some of these results are doubtful; see the notes after them.", "substrate": {"formula": "V2O5", "space_group": "P2_1/m", "lattice_lengths_A": [6.248, 3.549, 6.996], "face": "(001)", "cells_in_the_ending": 1, "outer_planes_before_relaxing": "O, VO at 1.5 Å, O₂ at 2.2 Å, V at 2.8 Å", "on_the_relaxed_bare_face": "each element's outermost atom lies at a depth of 0.0 Å for O and 1.5 Å for V", "hse06_gap_eV": 2.83, "r2scan_rvv10_gap_without_spin_orbit_coupling_eV": 1.75, "spin_orbit_coupling_included": false, "bare_ionisation_energy_eV": 9.77, "bare_electron_affinity_eV": 6.94}, "film": {"formula": "Co2Si", "space_group": "Pnma", "lattice_lengths_A": [4.798, 3.659, 6.982], "face": "(001)", "cells_in_the_ending": 1, "outer_planes_before_relaxing": "CoSi, Co at 1.1 Å, Co at 1.5 Å, CoSi at 2.4 Å", "on_the_relaxed_bare_face": "each element's outermost atom lies at a depth of 0.0 Å for Co and 0.2 Å for Si", "note": "The lattice lengths are the unstrained crystal's, and the bare levels the strained film's.", "bare_work_function_eV": 4.71}, "fit": "4 cells of Co₂Si(001) on 3 of V₂O₅(001), with [010] along [010], in 66.5 Å² and 222 atoms; the film is strained by −2.3% and −3.0% in the plane and +2.4% along its normal", "values": {"electron_barrier_eV": 0.33, "hole_barrier_eV": 2.51, "work_of_separation_J_per_m2": 1.33, "shortest_distance_across_A": 1.69, "interface_dipole_eV": -2.56}, "standard_errors": {"electron_barrier_eV": 0.2, "hole_barrier_eV": 0.2, "interface_dipole_eV": 0.2}, "definitions": {"electron_barrier_eV": "The substrate's conduction edge less the Fermi level.", "hole_barrier_eV": "The Fermi level less the substrate's valence edge.", "work_of_separation_J_per_m2": "The energy to part the interface into two relaxed slabs, with the film still strained.", "shortest_distance_across_A": "The shortest distance between an atom of the substrate and one of the film.", "interface_dipole_eV": "How far joining raises the film's levels against the substrate's, from where a common vacuum level puts them.", "standard_errors": "Rough allowances for tied endings, a field in a slab, charge in r²SCAN's bands or a semimetal's gap on the k-mesh. They aren't statistical, and leave out the method's own error."}, "search": ["the learned potential PET-MAD, with D3's dispersion, relaxed 32 placings, and has a work of separation of 1.51 J/m² for this one", "V₂O₅ ends, before relaxing and in one cell of its face, in O, VO at 1.5 Å, O₂ at 2.2 Å, V at 2.8 Å", "Co₂Si ends, before relaxing and in one cell of its face, in CoSi, Co at 1.1 Å, Co at 1.5 Å, CoSi at 2.4 Å"], "other_endings": [], "bonding": "shortest distance across 1.69 Å (Si–O, the film's atom first); contacts within 1.17 times their covalent radii and 0.7 Å of both atoms' shortest: Si–O 3.0 per nm² at 1.69–1.70 Å, Co–O 6.0 per nm² at 1.74–1.97 Å", "structure": {"cell_A": [[3.549, 0.0, 0.0], [0.0, 18.745, 0.0], [0.0, 0.0, 50.4]], "symbols": "O O V O O V O O V O O V O O O O V O O V O O V O O V O O O O V O O V O O V O O V O O O O V O O V O O V O O V O O O O V O O V O O V O O V O O O O V O O V O O V O O V O O O O V O O V O O V O O V O O O O V O O V O O V O O V O O O O V O O V O O V O O V O O Co Si Co Co Si Co Co Si Co Co Si Co Co Si Co Co Si Co Co Si Co Co Si Co Co Si Co Co Si Co Co Si Co Co Si Co Co Si Co Co Si Co Co Si Co Co Si Co Co Si Co Co Si Co Co Si Co Co Si Co Co Si Co Co Si Co Co Si Co Co Si Co Co Si Co Co Si Co Co Si Co Co Si Co Co Si Co Co Si Co Co Si Co Co Si Co", "substrate_atoms": 126, "positions_from_the_learned_potential_A": [[2.66, 1.88, 7.52], [2.66, 5.88, 8.91], [2.66, 1.48, 9.03], [0.89, 1.51, 9.64], [2.66, 3.38, 9.77], [2.66, 4.91, 10.33], [0.88, 5.21, 10.79], [2.66, 0.82, 11.27], [0.88, 1.13, 11.72], [0.89, 2.66, 12.24], [2.66, 4.53, 12.42], [0.88, 4.57, 13.02], [0.89, 0.15, 13.15], [2.66, 1.95, 14.52], [0.89, 4.15, 14.53], [2.66, 5.95, 15.9], [2.66, 1.55, 16.04], [0.89, 1.56, 16.64], [2.66, 3.43, 16.8], [2.66, 4.97, 17.33], [0.89, 5.29, 17.8], [2.66, 0.85, 18.24], [0.89, 1.16, 18.71], [0.89, 2.71, 19.24], [2.66, 4.58, 19.4], [0.89, 4.58, 20.0], [0.89, 0.19, 20.14], [2.66, 1.99, 21.51], [0.89, 4.18, 21.52], [2.66, 6.05, 22.83], [2.66, 1.61, 23.02], [0.89, 1.53, 23.59], [2.67, 3.46, 23.69], [2.66, 5.01, 24.18], [0.89, 5.34, 24.67], [2.67, 0.8, 25.22], [0.89, 1.12, 25.68], [0.89, 2.69, 26.11], [2.66, 4.61, 26.17], [0.88, 4.61, 26.67], [0.9, 0.2, 27.15], [0.87, 4.12, 28.22], [2.66, 8.13, 7.52], [2.66, 12.13, 8.91], [2.66, 7.73, 9.03], [0.89, 7.76, 9.64], [2.66, 9.63, 9.77], [2.66, 11.16, 10.33], [0.88, 11.46, 10.79], [2.66, 7.07, 11.27], [0.88, 7.38, 11.72], [0.89, 8.91, 12.24], [2.66, 10.78, 12.42], [0.88, 10.82, 13.02], [0.89, 6.4, 13.15], [2.66, 8.2, 14.52], [0.89, 10.4, 14.53], [2.66, 12.2, 15.9], [2.66, 7.8, 16.04], [0.89, 7.81, 16.64], [2.66, 9.67, 16.8], [2.66, 11.22, 17.33], [0.89, 11.54, 17.8], [2.66, 7.1, 18.24], [0.89, 7.41, 18.71], [0.89, 8.96, 19.24], [2.66, 10.83, 19.4], [0.89, 10.83, 20.0], [0.89, 6.44, 20.14], [2.66, 8.24, 21.51], [0.89, 10.43, 21.52], [2.67, 12.24, 23.05], [2.66, 7.9, 23.03], [0.89, 7.91, 23.62], [2.67, 9.78, 23.92], [2.67, 11.32, 24.44], [0.89, 11.58, 25.06], [2.66, 7.2, 25.22], [0.89, 7.44, 25.64], [0.89, 8.98, 26.31], [2.67, 10.89, 26.63], [0.9, 10.7, 26.94], [0.89, 6.42, 27.05], [0.9, 10.14, 28.68], [2.66, 14.38, 7.52], [2.66, 18.38, 8.91], [2.66, 13.98, 9.03], [0.89, 14.01, 9.64], [2.66, 15.88, 9.77], [2.66, 17.4, 10.33], [0.88, 17.71, 10.79], [2.66, 13.32, 11.27], [0.88, 13.63, 11.72], [0.89, 15.16, 12.24], [2.66, 17.03, 12.42], [0.88, 17.06, 13.02], [0.89, 12.65, 13.15], [2.66, 14.45, 14.52], [0.89, 16.64, 14.53], [2.66, 18.44, 15.9], [2.66, 14.05, 16.04], [0.89, 14.06, 16.64], [2.66, 15.92, 16.8], [2.66, 17.47, 17.33], [0.89, 17.78, 17.8], [2.66, 13.35, 18.24], [0.89, 13.66, 18.71], [0.89, 15.21, 19.24], [2.66, 17.07, 19.4], [0.89, 17.08, 20.0], [0.89, 12.69, 20.14], [2.66, 14.49, 21.51], [0.89, 16.68, 21.52], [2.67, 18.43, 22.87], [2.66, 14.17, 23.04], [0.9, 14.09, 23.65], [2.67, 15.95, 23.81], [2.67, 17.52, 24.27], [0.9, 17.71, 24.85], [2.67, 13.35, 25.55], [0.89, 13.57, 26.06], [0.9, 15.17, 26.49], [2.67, 17.08, 26.43], [0.91, 17.05, 26.82], [0.9, 12.76, 27.65], [0.9, 16.68, 28.62], [2.68, 2.09, 42.88], [2.67, 4.37, 42.71], [0.9, 0.89, 41.88], [0.9, 3.25, 41.56], [2.67, 2.17, 40.64], [2.67, 4.56, 40.35], [0.9, 1.47, 39.49], [0.9, 3.91, 39.18], [2.67, 2.82, 38.35], [2.67, 5.16, 37.95], [0.9, 1.58, 37.15], [0.9, 3.83, 36.85], [2.67, 2.21, 35.93], [2.67, 4.46, 35.62], [0.9, 0.87, 34.84], [0.9, 3.22, 34.46], [2.67, 2.12, 33.63], [2.67, 4.58, 33.34], [0.9, 1.48, 32.47], [0.9, 3.88, 32.23], [2.67, 2.81, 31.3], [2.67, 5.14, 30.94], [0.9, 1.68, 30.19], [0.91, 3.93, 29.94], [2.68, 6.77, 42.88], [2.67, 9.06, 42.71], [0.9, 5.58, 41.88], [0.9, 7.94, 41.56], [2.67, 6.85, 40.64], [2.67, 9.24, 40.35], [0.9, 6.16, 39.49], [0.9, 8.59, 39.18], [2.67, 7.51, 38.35], [2.67, 9.85, 37.95], [0.9, 6.27, 37.15], [0.9, 8.52, 36.85], [2.67, 6.89, 35.93], [2.67, 9.14, 35.62], [0.9, 5.57, 34.85], [0.9, 7.92, 34.43], [2.67, 6.83, 33.61], [2.67, 9.27, 33.3], [0.9, 6.17, 32.46], [0.9, 8.59, 32.12], [2.67, 7.48, 31.24], [2.67, 9.8, 30.95], [0.9, 6.35, 30.18], [0.9, 8.58, 29.81], [2.68, 11.46, 42.88], [2.67, 13.74, 42.71], [0.9, 10.26, 41.88], [0.9, 12.63, 41.56], [2.67, 11.54, 40.64], [2.67, 13.93, 40.35], [0.9, 10.85, 39.49], [0.9, 13.28, 39.18], [2.67, 12.19, 38.35], [2.67, 14.53, 37.95], [0.9, 10.96, 37.15], [0.9, 13.21, 36.85], [2.67, 11.58, 35.93], [2.67, 13.83, 35.62], [0.9, 10.27, 34.82], [0.9, 12.61, 34.39], [2.67, 11.53, 33.58], [2.67, 13.92, 33.21], [0.9, 10.88, 32.39], [0.9, 13.29, 31.97], [2.67, 12.17, 31.08], [2.67, 14.51, 30.72], [0.9, 11.07, 30.1], [0.9, 13.25, 29.52], [2.68, 16.15, 42.88], [2.67, 18.43, 42.71], [0.9, 14.95, 41.88], [0.9, 17.31, 41.56], [2.67, 16.23, 40.64], [2.67, 18.62, 40.35], [0.9, 15.53, 39.49], [0.9, 17.96, 39.18], [2.67, 16.88, 38.35], [2.67, 0.48, 37.95], [0.9, 15.64, 37.15], [0.9, 17.89, 36.85], [2.67, 16.27, 35.93], [2.67, 18.52, 35.62], [0.9, 14.93, 34.79], [0.9, 17.27, 34.41], [2.67, 16.17, 33.57], [2.67, 18.61, 33.3], [0.9, 15.54, 32.33], [0.9, 17.94, 32.1], [2.67, 16.87, 31.2], [2.68, 0.49, 30.93], [0.9, 15.62, 29.95], [0.9, 18.13, 29.81]], "relaxed_positions_A": [[2.66, 1.88, 7.52], [2.66, 5.88, 8.91], [2.66, 1.48, 9.03], [0.89, 1.51, 9.64], [2.66, 3.38, 9.77], [2.66, 4.91, 10.33], [0.88, 5.21, 10.79], [2.66, 0.82, 11.27], [0.88, 1.13, 11.72], [0.89, 2.66, 12.24], [2.66, 4.53, 12.42], [0.88, 4.57, 13.02], [0.89, 0.15, 13.15], [2.66, 1.95, 14.52], [0.89, 4.15, 14.53], [2.66, 5.95, 15.9], [2.66, 1.55, 16.04], [0.89, 1.56, 16.64], [2.66, 3.43, 16.8], [2.66, 4.97, 17.33], [0.89, 5.29, 17.8], [2.66, 0.85, 18.24], [0.89, 1.16, 18.71], [0.89, 2.71, 19.24], [2.66, 4.58, 19.4], [0.89, 4.58, 20.0], [0.89, 0.19, 20.14], [2.66, 1.99, 21.51], [0.89, 4.18, 21.52], [2.57, 6.02, 22.84], [2.65, 1.63, 23.02], [0.86, 1.53, 23.61], [2.59, 3.46, 23.7], [2.55, 5.01, 24.19], [0.77, 5.32, 24.73], [2.64, 0.78, 25.22], [0.86, 1.11, 25.69], [0.83, 2.67, 26.17], [2.5, 4.57, 26.2], [0.64, 4.56, 26.72], [0.88, 0.17, 27.14], [0.44, 4.09, 28.29], [2.66, 8.13, 7.52], [2.66, 12.13, 8.91], [2.66, 7.73, 9.03], [0.89, 7.76, 9.64], [2.66, 9.63, 9.77], [2.66, 11.16, 10.33], [0.88, 11.46, 10.79], [2.66, 7.07, 11.27], [0.88, 7.38, 11.72], [0.89, 8.91, 12.24], [2.66, 10.78, 12.42], [0.88, 10.82, 13.02], [0.89, 6.4, 13.15], [2.66, 8.2, 14.52], [0.89, 10.4, 14.53], [2.66, 12.2, 15.9], [2.66, 7.8, 16.04], [0.89, 7.81, 16.64], [2.66, 9.67, 16.8], [2.66, 11.22, 17.33], [0.89, 11.54, 17.8], [2.66, 7.1, 18.24], [0.89, 7.41, 18.71], [0.89, 8.96, 19.24], [2.66, 10.83, 19.4], [0.89, 10.83, 20.0], [0.89, 6.44, 20.14], [2.66, 8.24, 21.51], [0.89, 10.43, 21.52], [2.66, 12.23, 23.04], [2.62, 7.91, 23.03], [0.82, 7.87, 23.63], [2.63, 9.74, 23.86], [2.65, 11.28, 24.41], [0.88, 11.55, 25.02], [2.58, 7.14, 25.23], [0.82, 7.38, 25.67], [0.85, 8.92, 26.32], [2.66, 10.82, 26.51], [0.88, 10.7, 26.89], [0.79, 6.37, 27.11], [0.97, 10.18, 28.65], [2.66, 14.38, 7.52], [2.66, 18.38, 8.91], [2.66, 13.98, 9.03], [0.89, 14.01, 9.64], [2.66, 15.88, 9.77], [2.66, 17.4, 10.33], [0.88, 17.71, 10.79], [2.66, 13.32, 11.27], [0.88, 13.63, 11.72], [0.89, 15.16, 12.24], [2.66, 17.03, 12.42], [0.88, 17.06, 13.02], [0.89, 12.65, 13.15], [2.66, 14.45, 14.52], [0.89, 16.64, 14.53], [2.66, 18.44, 15.9], [2.66, 14.05, 16.04], [0.89, 14.06, 16.64], [2.66, 15.92, 16.8], [2.66, 17.47, 17.33], [0.89, 17.78, 17.8], [2.66, 13.35, 18.24], [0.89, 13.66, 18.71], [0.89, 15.21, 19.24], [2.66, 17.07, 19.4], [0.89, 17.08, 20.0], [0.89, 12.69, 20.14], [2.66, 14.49, 21.51], [0.89, 16.68, 21.52], [2.65, 18.44, 22.87], [2.66, 14.16, 23.05], [0.88, 14.07, 23.67], [2.66, 15.94, 23.77], [2.66, 17.51, 24.26], [0.88, 17.71, 24.84], [2.66, 13.31, 25.51], [0.89, 13.54, 26.0], [0.89, 15.15, 26.44], [2.67, 17.05, 26.38], [0.89, 17.0, 26.78], [0.89, 12.66, 27.59], [0.99, 16.68, 28.58], [2.85, 2.18, 42.88], [2.85, 4.46, 42.71], [1.08, 0.98, 41.89], [1.08, 3.34, 41.57], [2.85, 2.26, 40.64], [2.85, 4.65, 40.36], [1.08, 1.56, 39.49], [1.08, 4.0, 39.19], [2.85, 2.91, 38.35], [2.85, 5.25, 37.96], [1.08, 1.67, 37.16], [1.08, 3.92, 36.85], [2.85, 2.3, 35.94], [2.85, 4.55, 35.63], [1.08, 0.97, 34.83], [1.08, 3.32, 34.42], [2.86, 2.21, 33.6], [2.86, 4.67, 33.32], [1.09, 1.56, 32.43], [1.09, 3.98, 32.15], [2.86, 2.87, 31.24], [2.87, 5.23, 30.95], [1.1, 1.72, 30.12], [1.17, 3.97, 29.86], [2.85, 6.86, 42.88], [2.85, 9.15, 42.71], [1.08, 5.67, 41.89], [1.08, 8.03, 41.57], [2.85, 6.94, 40.64], [2.85, 9.33, 40.36], [1.08, 6.25, 39.49], [1.08, 8.68, 39.19], [2.85, 7.6, 38.35], [2.85, 9.94, 37.96], [1.08, 6.36, 37.16], [1.08, 8.61, 36.85], [2.85, 6.98, 35.94], [2.85, 9.24, 35.63], [1.08, 5.68, 34.83], [1.08, 8.02, 34.41], [2.86, 6.92, 33.6], [2.85, 9.36, 33.3], [1.09, 6.27, 32.42], [1.08, 8.67, 32.08], [2.86, 7.54, 31.18], [2.84, 9.87, 30.93], [1.11, 6.39, 30.09], [1.08, 8.64, 29.75], [2.85, 11.55, 42.88], [2.85, 13.84, 42.71], [1.08, 10.36, 41.89], [1.08, 12.72, 41.57], [2.85, 11.63, 40.64], [2.85, 14.02, 40.36], [1.08, 10.94, 39.49], [1.08, 13.37, 39.19], [2.85, 12.28, 38.35], [2.85, 14.62, 37.96], [1.08, 11.05, 37.16], [1.08, 13.3, 36.85], [2.85, 11.67, 35.94], [2.85, 13.92, 35.63], [1.08, 10.37, 34.81], [1.07, 12.71, 34.37], [2.85, 11.61, 33.57], [2.84, 14.0, 33.2], [1.07, 10.97, 32.36], [1.06, 13.37, 31.91], [2.84, 12.23, 31.04], [2.82, 14.6, 30.75], [1.07, 11.14, 30.05], [1.07, 13.29, 29.45], [2.85, 16.24, 42.88], [2.85, 18.52, 42.71], [1.08, 15.04, 41.89], [1.08, 17.4, 41.57], [2.85, 16.32, 40.64], [2.85, 18.71, 40.36], [1.08, 15.62, 39.49], [1.08, 18.05, 39.19], [2.85, 16.97, 38.35], [2.85, 0.57, 37.96], [1.08, 15.73, 37.16], [1.08, 17.98, 36.85], [2.85, 16.36, 35.94], [2.85, 18.61, 35.63], [1.08, 15.04, 34.77], [1.08, 17.37, 34.39], [2.85, 16.25, 33.55], [2.85, 18.69, 33.29], [1.07, 15.63, 32.3], [1.07, 18.03, 32.04], [2.84, 16.94, 31.14], [2.86, 0.55, 30.91], [1.05, 15.62, 29.9], [1.07, 18.15, 29.72]], "largest_force_eV_per_A": 0.04}, "notes_on_the_results": {"warnings": ["The Fermi level has reached r²SCAN's own conduction band, whose carriers hold it back, so the barriers are less sure. The edges are read just behind the relaxed atoms.", "Co₂Si relaxed to a volume 6% under that of the measured structure from which it started."]}, "run_times": ["structure search with the learned potential PET-MAD and D3 (222 atoms): 698 s on 16 vCPUs (AMD EPYC).", "r²SCAN+rVV10 potentials and edges of a bulk crystal in our DFT code (14 atoms): 6 s on 16 vCPUs (AMD EPYC).", "HSE06 band edges of a bulk crystal in our DFT code (14 atoms): 11 s on 16 vCPUs (AMD EPYC).", "r²SCAN+rVV10 relaxation of a slab in our DFT code, 5 runs (96 to 222 atoms): 100 to 3,891 s each on 16 vCPUs (AMD EPYC, Intel Xeon).", "r²SCAN+rVV10 single point of a slab in our DFT code (222 atoms): 520 s on 60 vCPUs (Intel Xeon).", "r²SCAN+rVV10 single point of a slab in our DFT code, 2 runs (96 to 126 atoms): 73 to 385 s each on 16 vCPUs (AMD EPYC, Intel Xeon)."]}